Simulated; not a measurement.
{"formula": "LiScPaS4", "space_group": "Imma", "property": "band gap", "method": {"name": "HSE06, without phonons or spin–orbit coupling", "program": "dft", "known_error": "We have no test on such magnets, and in our tests on four magnetic dioxides of actinides HSE06 missed the measured gap by 0.3 eV on average."}, "notes": ["HSE06 with spin–orbit coupling isn't set up here for magnets.", "Spin–orbit coupling, which is left out, splits a partly filled f shell, and may change this gap markedly.", "Coordinates of k are in the reciprocal axes of the conventional cell.", "The remaining notes are on the crystal's structure and ground state.", "Few compounds of Pa have been made, so a missing competing phase is likelier than usual.", "A partly filled 5f shell has several states in r²SCAN, and a calculation can end in one that is up to 0.1 eV per atom above the lowest, with another gap and another ranking of the magnetic orders.", "r²SCAN puts the filled 5f levels of protactinium too high and the empty ones too low, so the real gap may be much wider than r²SCAN's.", "r²SCAN can choose the wrong magnetic order, or give one to a crystal that really has none."], "caution": "The crystal's structure or ground state is in some doubt; see the notes after the results.", "structure": {"cell": {"a": 7.532, "b": 8.119, "c": 10.909}, "sites": [["Li", "4e", 0, 0.25, 0.6369], ["Sc", "4c", 0.25, 0.25, 0.25], ["Pa", "4a", 0, 0, 0], ["S", "8h", 0, 0.0281, 0.2482], ["S", "8i", 0.2442, 0.25, 0.0103]], "relaxed_in": "r²SCAN", "starting_structure": "a calculated one from the Alexandria database"}, "values": {"band_gap_eV": 1.39, "gap_type": "direct", "valence_top_at": "Γ", "conduction_bottom_at": "Γ", "least_direct_gap_eV": 1.39, "band_gap_with_spin_orbit_eV": null}, "ground_state": {"method": "r²SCAN", "program": "dft", "energy_above_hull_meV_per_atom": 46, "band_gap_eV": 0.08, "band_gap_with_spin_orbit_eV": 0.0, "magnetic_order": "ferromagnetic", "kind_of_order_is_decided_in_this_method": false}, "notes_on_the_results": {"notes": ["Both edges belong to the majority spin.", "The valence bands are as high at the zone-boundary point k = (0, 0, 1), to within 0.01 eV.", "The remaining notes are on the crystal's structure and ground state.", "The ground state's moments on protactinium are the spins alone, without the orbital moments that spin–orbit coupling brings. The real moments on protactinium, and their order, may be quite different, or they may vanish.", "The magnetic order is undecided, since the lowest states are too close to rank with confidence.", "The gap depends on the order: in r²SCAN and on the same k-points, another state, with opposed spins and no net moment, has a gap of 0.25 eV."]}, "run_times": {"this_property": ["HSE06 single point with band energies, 2 runs (14 atoms, 3×3×3 k-mesh, bands at 6 k-points, spin-polarised): 2.2 to 3.5 min each on 16 vCPUs (AMD EPYC).", "PBEsol+U single point, 2 runs (14 atoms, 2×2×2 k-mesh, spin-polarised): 18 s to 2.9 min each on 4 vCPUs (Intel Xeon).", "PBEsol+U search for the lowest filling of the orbitals (14 atoms, 2×2×2 k-mesh, spin-polarised, light settings): 49 s on 4 vCPUs (Intel Xeon).", "Together these used 1.8 vCPU-hours."]}}